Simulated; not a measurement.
{"material": "amorphous SiO₂/largely crystalline HfO₂ with an oxide layer of 75% B and 25% P", "family": "dipole layers between amorphous silica and largely crystalline hafnia", "design": {"dopant": "P", "codopant": "B", "share": 75}, "added_cations_1e14_per_cm2": {"B": 5.44, "P": 1.81}, "method": "Learned potentials made this structure. NEP89 quenched the two films, and PET-MAD relaxed them, and then, with every mass set to 25 u, melted the middle of the stack at 5000 K, held it at 3200 K for 4.5 ps, cooled it to 1400 K in 9 ps and then to 100 K, and relaxed it. r²SCAN at 500 eV (PAW, Γ point, dipole correction) then relaxed it for up to 12 steps, towards 0.12 eV/Å. Atoms tagged 0 stayed where the potentials put them, and those tagged 2 moved as one body. The undoped stacks' and crystalline oxides' values were calculated beforehand in the DFT code, with the same PAW files. A threshold shift is the vacuum step of a blank, which is the same stack with a layer of HfO₂, less this stack's. In trials with P alone, no chain of bonds joined the silica to the hafnia in 3 of 16 cells. The shift of such a cell is that of two separate faces with the oxide between them, and not of a bonded gate stack.", "check_against_measurements": "This method missed its check: for six elements, differences between mean shifts were 0.32 V off, where 0.25 was allowed and predicting no change gives 0.44. That supports a large change's direction, and not its size. The other quantities are unchecked. No measured shift was compared for B. No measured shift was compared for P.", "limits": "There is no silicon channel, gate metal or fixed charge, and the layer was put at the interface by hand. The potentials have no explicit long-range electrostatics. PET-MAD's energies favour large dipoles more than r²SCAN's do, so it probably exaggerates differences between layers. The slab's free faces can set its gap. The melt's height is fixed by an assumed volume for each oxide, which the added thickness mostly repeats.", "note": "This is one small glass. Its step scatters from glass to glass by 0.6 to 1.2 V, depending on the layer, so only the mean of many is a prediction. A state's shares are as the DFT code divides it among the atoms, and another division would give other shares.", "zero_of_the_shifts": "The blank only adds HfO₂ to HfO₂, which should shift nothing, yet its vacuum step lies 0.26 ± 0.05 V from that of the stack with no layer, for an unknown cause. So the zero of these shifts is unsure by about that much, and those from the blank were mostly more negative than the measured ones.", "threshold_shift_of_all_cells_V": {"mean": -0.31, "standard_error": 0.099, "cells": 124, "mean_from_the_stack_with_no_layer": -0.061}, "r2SCAN": {"vacuum_step_hafnia_less_silica_eV": -1.0, "slab_gap_eV": 4.109, "highest_filled_state_shares": {"Si": 0.01, "O": 0.95, "Hf": 0.04, "P": 0.0, "B": 0.0}, "lowest_empty_state_shares": {"Si": 0.0, "O": 0.38, "Hf": 0.61, "P": 0.0, "B": 0.01}, "threshold_shift_V": 0.378, "largest_force_left_eV_per_angstrom": 0.11, "dopants": {"B": {"effective_coordination_number": 3.12, "oxygen_bond_angstrom": 1.388, "share_of_its_oxygens_on_Si": 0.31, "share_of_its_oxygens_on_Hf": 0.56}, "P": {"effective_coordination_number": 3.84, "oxygen_bond_angstrom": 1.533, "share_of_its_oxygens_on_Si": 0.43, "share_of_its_oxygens_on_Hf": 0.29}}, "Si_O_Si_bridges": 42, "oxygens_on_one_Si": 12, "O_O_bonds": 0}, "structure_from_the_learned_potentials": {"cell_angstrom": [10.5, 10.5, 29.0], "elements": "Si O O Si Si O O O O Si O O O Si O Si O Si O O O O Si O Si Si Si Si O O Si O O O Si Si Si Si O O O O Si O O O Si O O O O O O O O Si O O O O O O O O O Si O Si O Si O Si O O O Hf O O Hf O Hf Hf Hf O O Hf Hf O Hf O O O Hf O Hf O O O O O Hf Hf O O Hf O Hf O O O O O O Hf Hf O O Hf O O O O O Hf O Hf O O O Hf O Hf O O O Hf Hf O O Hf O O O O O O P O O B O O O O B B O O O P B O B O O B", "tags": "0111101011101010110111000111001100110100100001010011111111011110001000012122112121212112222112111121222122111121111221221211222222122112121121211111111111111111111111", "positions_angstrom": [[6.169, 8.598, 8.404], [8.138, 1.766, 12.709], [10.331, 3.17, 9.734], [8.888, 0.821, 11.542], [8.828, 4.009, 15.513], [3.147, 6.063, 6.645], [1.778, 7.279, 11.309], [7.966, 6.501, 5.901], [5.501, 7.952, 9.729], [7.871, 8.31, 12.007], [10.254, 6.268, 13.19], [3.481, 0.656, 8.065], [6.794, 0.488, 14.479], [1.668, 5.991, 7.335], [6.326, 7.908, 12.245], [1.436, 3.488, 6.036], [1.759, 0.609, 13.643], [1.482, 0.747, 12.059], [7.749, 8.847, 8.595], [2.08, 4.535, 11.19], [4.928, 1.31, 10.089], [1.672, 9.818, 11.358], [9.06, 3.06, 6.381], [9.16, 4.525, 7.026], [2.323, 1.757, 8.252], [0.484, 4.269, 10.766], [3.514, 4.849, 11.959], [0.872, 7.037, 10.007], [2.502, 4.258, 5.023], [5.231, 5.897, 5.245], [8.877, 7.896, 9.293], [10.291, 4.039, 12.222], [0.892, 1.212, 8.774], [1.892, 6.64, 8.815], [5.072, 7.614, 11.256], [3.536, 4.668, 15.219], [6.396, 6.218, 6.389], [2.006, 9.785, 14.527], [6.425, 4.864, 7.326], [9.197, 1.808, 7.415], [8.694, 8.028, 13.351], [5.918, 7.503, 7.244], [6.14, 3.351, 6.749], [2.119, 2.193, 6.7], [5.834, 2.175, 7.818], [2.993, 2.861, 9.236], [3.899, 4.96, 5.672], [2.261, 8.499, 13.6], [10.445, 3.09, 5.441], [4.702, 3.563, 6.0], [8.076, 2.55, 15.211], [2.593, 1.739, 11.496], [10.485, 5.715, 10.249], [10.441, 1.116, 11.84], [4.373, 6.157, 11.456], [3.78, 2.372, 10.595], [4.422, 3.578, 11.447], [8.768, 1.095, 9.927], [7.493, 2.953, 5.866], [3.985, 8.732, 11.654], [8.274, 7.417, 10.716], [10.417, 8.335, 9.673], [2.665, 3.356, 15.617], [9.209, 6.753, 8.233], [0.376, 6.528, 6.414], [5.028, 0.92, 8.483], [8.214, 9.869, 11.697], [9.854, 1.72, 8.897], [5.696, 10.062, 7.983], [9.309, 6.097, 6.784], [1.32, 4.409, 7.396], [2.436, 8.558, 11.988], [7.354, 10.069, 22.16], [7.339, 8.575, 18.321], [2.1, 2.333, 23.925], [5.604, 3.705, 22.45], [5.069, 4.613, 15.732], [9.925, 7.873, 18.014], [3.856, 6.288, 23.553], [2.385, 1.754, 18.606], [2.104, 3.703, 22.452], [8.344, 7.188, 16.963], [9.103, 8.955, 22.452], [2.22, 8.634, 20.306], [5.607, 5.143, 23.976], [7.264, 2.174, 19.878], [9.199, 4.285, 18.514], [7.352, 7.543, 21.968], [0.356, 6.29, 23.553], [0.351, 7.542, 21.968], [9.104, 7.584, 23.926], [5.2, 1.089, 19.732], [0.608, 7.512, 19.658], [5.606, 10.393, 23.975], [1.5, 2.778, 17.079], [4.596, 8.254, 17.96], [7.96, 5.037, 16.452], [8.796, 3.603, 20.332], [2.101, 7.583, 23.928], [5.48, 6.163, 19.364], [2.103, 8.954, 22.454], [7.356, 6.29, 23.552], [3.849, 7.542, 21.969], [9.076, 8.461, 20.342], [0.354, 1.04, 23.55], [0.354, 10.068, 22.162], [0.564, 1.477, 19.952], [5.536, 8.702, 20.298], [4.956, 0.215, 16.898], [10.469, 2.681, 18.545], [0.35, 2.291, 21.966], [3.395, 4.917, 13.588], [9.106, 0.968, 20.19], [5.94, 4.834, 17.536], [7.075, 7.296, 19.93], [9.104, 10.393, 23.976], [3.847, 2.291, 21.967], [5.695, 10.062, 18.581], [0.356, 4.819, 22.163], [2.105, 10.392, 23.976], [0.217, 5.436, 19.472], [5.601, 2.335, 23.921], [1.952, 4.747, 18.039], [3.738, 7.377, 19.723], [2.107, 5.142, 23.977], [3.854, 1.041, 23.551], [9.101, 2.335, 23.922], [3.854, 4.818, 22.162], [5.602, 7.584, 23.924], [9.104, 3.705, 22.45], [5.704, 3.476, 20.432], [7.355, 1.041, 23.549], [3.853, 10.067, 22.162], [7.321, 3.399, 18.226], [0.502, 10.201, 19.086], [5.603, 8.955, 22.452], [3.937, 2.682, 19.697], [7.349, 2.294, 21.965], [8.107, 6.054, 18.717], [9.058, 9.877, 18.822], [9.105, 5.143, 23.976], [4.436, 3.762, 18.177], [7.355, 4.82, 22.16], [2.33, 5.99, 20.216], [3.142, 10.158, 15.56], [9.416, 7.06, 15.324], [10.118, 0.093, 15.737], [4.997, 8.662, 15.688], [8.953, 4.542, 14.028], [9.473, 7.108, 13.982], [6.179, 6.881, 16.741], [2.177, 7.122, 18.079], [0.481, 1.225, 16.228], [7.388, 0.593, 18.528], [2.3, 5.955, 17.364], [9.886, 4.956, 13.127], [1.993, 3.654, 20.274], [9.099, 10.054, 16.694], [9.365, 0.567, 14.436], [7.943, 1.339, 14.223], [4.388, 9.877, 16.018], [2.825, 5.911, 16.103], [5.226, 7.871, 16.773], [0.57, 9.463, 15.278], [10.146, 3.887, 16.451], [1.624, 4.924, 19.578]]}, "structure_after_r2SCAN": {"cell_angstrom": [10.5, 10.5, 29.0], "elements": "Si O O Si Si O O O O Si O O O Si O Si O Si O O O O Si O Si Si Si Si O O Si O O O Si Si Si Si O O O O Si O O O Si O O O O O O O O Si O O O O O O O O O Si O Si O Si O Si O O O Hf O O Hf O Hf Hf Hf O O Hf Hf O Hf O O O Hf O Hf O O O O O Hf Hf O O Hf O Hf O O O O O O Hf Hf O O Hf O O O O O Hf O Hf O O O Hf O Hf O O O Hf Hf O O Hf O O O O O O P O O B O O O O B B O O O P B O B O O B", "tags": "0111101011101010110111000111001100110100100001010011111111011110001000012122112121212112222112111121222122111121111221221211222222122112121121211111111111111111111111", "positions_angstrom": [[6.169, 8.598, 8.404], [7.964, 1.632, 12.575], [10.275, 3.15, 9.7], [8.802, 0.715, 11.462], [8.491, 3.691, 15.4], [3.147, 6.063, 6.645], [1.714, 7.168, 11.312], [7.966, 6.501, 5.901], [5.458, 7.936, 9.718], [7.785, 8.219, 11.943], [10.008, 6.071, 13.205], [3.481, 0.656, 8.065], [6.318, 0.38, 14.103], [1.668, 5.991, 7.335], [6.259, 7.777, 12.214], [1.436, 3.488, 6.036], [1.573, 0.427, 13.656], [1.391, 0.632, 12.061], [7.749, 8.847, 8.595], [2.0, 4.448, 11.166], [4.907, 1.267, 10.097], [1.61, 9.718, 11.344], [9.06, 3.06, 6.381], [9.16, 4.525, 7.026], [2.323, 1.757, 8.252], [0.413, 4.221, 10.759], [3.412, 4.75, 11.965], [0.829, 6.982, 9.994], [2.502, 4.258, 5.023], [5.231, 5.897, 5.245], [8.849, 7.872, 9.298], [10.193, 3.911, 12.18], [0.892, 1.212, 8.774], [1.892, 6.64, 8.815], [4.994, 7.522, 11.231], [3.21, 4.276, 15.168], [6.396, 6.218, 6.389], [1.661, 9.558, 14.506], [6.425, 4.864, 7.326], [9.197, 1.808, 7.415], [8.65, 7.974, 13.258], [5.918, 7.503, 7.244], [6.14, 3.351, 6.749], [2.119, 2.193, 6.7], [5.834, 2.175, 7.818], [2.98, 2.826, 9.274], [3.899, 4.96, 5.672], [2.096, 8.336, 13.572], [10.445, 3.09, 5.441], [4.702, 3.563, 6.0], [7.722, 2.261, 15.07], [2.526, 1.621, 11.518], [10.437, 5.663, 10.22], [10.345, 0.999, 11.827], [4.285, 6.061, 11.464], [3.727, 2.276, 10.636], [4.343, 3.482, 11.501], [8.745, 1.045, 9.866], [7.493, 2.953, 5.866], [3.912, 8.628, 11.67], [8.199, 7.313, 10.665], [10.379, 8.297, 9.711], [2.239, 3.012, 15.48], [9.209, 6.753, 8.233], [0.376, 6.528, 6.414], [5.028, 0.92, 8.483], [8.118, 9.763, 11.564], [9.854, 1.72, 8.897], [5.696, 10.062, 7.983], [9.309, 6.097, 6.784], [1.32, 4.409, 7.396], [2.36, 8.454, 11.983], [6.893, 9.526, 22.084], [6.89, 8.093, 18.238], [1.639, 1.791, 23.85], [5.143, 3.162, 22.375], [4.723, 4.081, 15.685], [9.446, 7.377, 17.938], [3.395, 5.746, 23.477], [1.948, 1.304, 18.472], [1.642, 3.161, 22.377], [7.853, 6.728, 16.883], [8.642, 8.413, 22.377], [1.746, 8.129, 20.243], [5.145, 4.601, 23.901], [6.82, 1.692, 19.793], [8.769, 3.809, 18.436], [6.891, 7.001, 21.893], [-0.105, 5.748, 23.477], [-0.11, 7.0, 21.893], [8.642, 7.042, 23.85], [4.708, 0.591, 19.64], [0.141, 7.013, 19.582], [5.144, 9.851, 23.9], [1.1, 2.372, 16.968], [4.118, 7.795, 17.9], [7.556, 4.645, 16.341], [8.371, 3.085, 20.244], [1.64, 7.041, 23.852], [5.014, 5.681, 19.3], [1.642, 8.412, 22.379], [6.894, 5.747, 23.476], [3.387, 7.0, 21.894], [8.62, 7.966, 20.258], [-0.107, 0.498, 23.475], [-0.108, 9.525, 22.087], [0.1, 1.02, 19.842], [5.084, 8.195, 20.233], [4.66, -0.278, 16.794], [10.029, 2.207, 18.41], [-0.111, 1.749, 21.891], [3.178, 4.738, 13.581], [8.674, 0.477, 20.104], [5.514, 4.353, 17.502], [6.623, 6.808, 19.854], [8.642, 9.851, 23.901], [3.386, 1.749, 21.891], [5.254, 9.571, 18.523], [-0.106, 4.277, 22.088], [1.643, 9.85, 23.901], [-0.23, 4.944, 19.399], [5.14, 1.792, 23.846], [1.525, 4.279, 17.97], [3.281, 6.885, 19.663], [1.645, 4.599, 23.902], [3.393, 0.498, 23.475], [8.64, 1.792, 23.846], [3.393, 4.276, 22.087], [5.14, 7.042, 23.849], [8.643, 3.163, 22.375], [5.26, 2.967, 20.349], [6.893, 0.499, 23.474], [3.392, 9.525, 22.087], [6.9, 2.919, 18.134], [0.067, 9.748, 18.967], [5.142, 8.413, 22.376], [3.478, 2.191, 19.609], [6.888, 1.752, 21.89], [7.61, 5.548, 18.638], [8.632, 9.401, 18.726], [8.644, 4.601, 23.901], [3.992, 3.288, 18.11], [6.894, 4.278, 22.085], [1.895, 5.478, 20.151], [2.658, 9.809, 15.71], [8.884, 6.772, 15.226], [9.664, -0.261, 15.595], [4.435, 8.181, 15.614], [8.742, 4.248, 13.943], [9.193, 6.926, 13.932], [5.672, 6.414, 16.663], [1.714, 6.65, 18.032], [0.015, 0.888, 16.067], [6.938, 0.099, 18.487], [1.906, 5.491, 17.329], [9.692, 4.752, 13.108], [1.513, 3.145, 20.189], [8.707, 9.661, 16.593], [8.873, 0.198, 14.317], [7.562, 1.117, 14.017], [3.932, 9.426, 16.001], [2.549, 5.491, 16.126], [4.706, 7.392, 16.695], [0.151, 9.167, 15.062], [9.767, 3.545, 16.389], [1.18, 4.433, 19.508]]}, "run_times": ["melt and quench of 2 cells with the learned potential PET-MAD, 64 runs (166 atoms): 1,981 to 5,864 s each on 4 vCPUs (AMD EPYC, Intel Xeon).", "r²SCAN relaxation, 127 runs (166 atoms): 99 to 917 s each on 16 vCPUs (AMD EPYC, Intel Xeon).", "HSE06 single point, 4 runs (166 atoms): 399 to 1,049 s each on 16 vCPUs (AMD EPYC, Intel Xeon)."]}